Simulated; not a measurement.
{"formula": "ZnGa2O4", "space_group": "Imma", "property": "Seebeck coefficient against doping and temperature", "of": {"carriers": "holes"}, "method": {"name": "Boltzmann equation at a constant relaxation time, on r²SCAN's bands with spin–orbit coupling", "program": "The DFT code and BoltzTraP2 26.3.1"}, "notes": ["BoltzTraP2 interpolated the bands from 259 k-points that symmetry leaves distinct, and misses further points near the edges by about 1 meV.", "Each mass is that of one parabolic band with as many holes and the same conductivity or Seebeck coefficient.", "While one sign of carrier conducts, the coefficient depends on how the relaxation time changes with energy, and not on its length. The second set of values has scattering in proportion to the density of states, which in doped crystals missed measurements by more, nearly always falling short, and sometimes had the wrong sign.", "Doping only moves the Fermi level in the static crystal's bands, which is crude at 10²¹ per cm³. Phonon drag and polarons are left out, and whether the crystal can be so doped or so heated isn't calculated.", "The remaining notes are on the crystal's structure and ground state.", "The gap of an oxide of Zn, Cd, In or tetravalent Sn in r²SCAN is often half the real one."], "caution": "Some of these results are doubtful; see the notes after them.", "structure": {"cell": {"a": 5.811, "b": 5.934, "c": 8.328}, "sites": [["Zn", "4c", 0.25, 0.25, 0.25], ["Ga", "4a", 0, 0, 0], ["Ga", "4e", 0, 0.25, 0.6347], ["O", "8h", 0, 0.005, 0.2354], ["O", "8i", 0.2352, 0.25, 0.9979]], "relaxed_in": "r²SCAN", "starting_structure": "a guess, made by putting other elements into another crystal's structure, and relaxing or resizing it with learned potentials"}, "values": {"net_doping_per_cm3": [1e+18, 1e+19, 1e+20, 1e+21], "seebeck_coefficient_microvolt_per_K": {"300 K": [730, 532, 334, 141], "600 K": [786, 587, 389, 190], "900 K": [822, 624, 426, 228]}, "seebeck_coefficient_with_scattering_by_density_of_states_microvolt_per_K": {"300 K": [704, 506, 311, 138], "600 K": [777, 579, 381, 184], "900 K": [806, 607, 409, 209]}, "seebeck_coefficient_by_axis_microvolt_per_K": {"a": {"300 K": [733, 535, 337, 143], "600 K": [780, 582, 383, 181], "900 K": [802, 603, 405, 203]}, "b": {"300 K": [679, 481, 282, 78], "600 K": [781, 584, 388, 216], "900 K": [916, 718, 522, 344]}, "c": {"300 K": [871, 679, 494, 362], "600 K": [1040, 842, 643, 430], "900 K": [1015, 817, 617, 407]}}, "conductivity_over_relaxation_time_1e18_per_ohm_m_s": {"300 K": [0.012, 0.12, 1.2, 11], "600 K": [0.01, 0.1, 1.0, 9.7], "900 K": [0.009, 0.09, 0.9, 8.6]}, "conductivity_over_relaxation_time_by_axis_1e18_per_ohm_m_s": {"a": {"300 K": [0.033, 0.33, 3.3, 32], "600 K": [0.029, 0.29, 2.9, 27], "900 K": [0.024, 0.24, 2.4, 22]}, "b": {"300 K": [0.0024, 0.024, 0.24, 1.7], "600 K": [0.0015, 0.015, 0.15, 1.3], "900 K": [0.0017, 0.017, 0.17, 1.7]}, "c": {"300 K": [0.00011, 0.0011, 0.011, 0.14], "600 K": [0.00066, 0.0067, 0.068, 0.87], "900 K": [0.0017, 0.017, 0.17, 2.0]}}, "fermi_level_below_the_valence_band_top_eV": {"300 K": [-0.16, -0.1, -0.04, 0.04], "600 K": [-0.37, -0.25, -0.13, 0.01], "900 K": [-0.59, -0.41, -0.23, -0.04]}, "conductivity_mass_in_electron_masses": {"300 K": [2.3, 2.4, 2.4, 2.5], "600 K": [2.7, 2.7, 2.8, 2.9], "900 K": [3.1, 3.1, 3.1, 3.3]}, "seebeck_mass_in_electron_masses": {"300 K": [6.2, 6.2, 6.2, 5.6], "600 K": [4.8, 4.8, 4.8, 4.4], "900 K": [4.2, 4.2, 4.2, 4.1]}, "highest_power_factor_over_relaxation_time_1e10_W_per_m_K2_s": {"300 K": 23, "600 K": 35, "900 K": 45}, "doping_at_that_power_factor_per_cm3": {"300 K": 7e+20, "600 K": 1e+21, "900 K": 1e+21}, "seebeck_coefficient_at_that_power_factor_microvolt_per_K": {"300 K": 172, "600 K": 190, "900 K": 228}, "gap_of_these_bands_eV": 2.08}, "ground_state": {"method": "r²SCAN", "program": "dft", "energy_above_hull_meV_per_atom": 57, "magnetic_order": "none"}, "notes_on_the_results": {"notes": ["The bands have a gap of 2.08 eV, against a gap of 2.08 eV without spin–orbit coupling.", "Within 0.3 eV of their top, the valence bands have maxima at Γ (one valley), at Γ (one valley, 0.20 eV lower) and at Γ (one valley, 0.29 eV lower).", "The values without an axis are for grains of all orientations side by side. It can conduct under 5% as well along b and along c as it does at best, so the coefficient there is of little use.", "The highest power factor is sought among the dopings of 10¹⁷ to 10²¹ per cm³ that give the coefficient the carriers' own sign, and leave the Fermi level within 0.5 eV of the gap. At 600 and 900 K it is still rising at one of those limits.", "The remaining notes are on the crystal's structure and ground state.", "The crystal lies 57 meV per atom above another structure of this formula, one from the Materials Project in space group Fd-3m."], "on_the_method": {"known_error": "In our only tests with gaps over 1 eV in r²SCAN, on three oxides and TiCoSb, whose gaps reach 2.2 eV, it fell short of all 14 measured coefficients, typically by a third."}}, "run_times": {"this_property": ["r²SCAN+SOC single point with band energies, 3 runs (14 atoms, 4×4×4 k-mesh): from 16 s (bands at 58 k-points) to 26 s (bands at 181 k-points) on 16 vCPUs (AMD EPYC), summing to 60 s.", "BoltzTraP2, band interpolation and Boltzmann transport (14 atoms, 6 bands, 259 irreducible k-points): 5 s on 4 vCPUs (AMD EPYC).", "BoltzTraP2, band interpolation and search for valleys (14 atoms, 6 bands, 259 irreducible k-points): 4 s on 4 vCPUs (AMD EPYC).", "Together these used 17 vCPU-minutes."]}}